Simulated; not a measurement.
{"formula": "CsClO4", "space_group": "Pnma", "property": "large polarons", "method": {"name": "r²SCAN, by Fröhlich's model and Feynman's solution of it, from the band masses, the Born charges and the vibrations at Γ", "program": "dft", "known_error": "In our tests on six simple semiconductors and halides, the electrons' coupling lay within 20% of the value that follows from measurements in five (listed by Devreese, arXiv:cond-mat/0004497) and was half of it in CuCl (whose measured phonon we took from memory), and holes, edges of d or f bands and compounds of Pb, Bi or Po weren't tested."}, "notes": ["Masses are in electron masses, at the polar phonons' energy from each band edge, and α is the Fröhlich coupling. The model leaves out short-range forces, which can trap a carrier whatever its α.", "Here k is in the reciprocal vectors of the cell that is given.", "The remaining notes are on the crystal's structure and ground state.", "The gap in r²SCAN is typically 20 to 30% too narrow, by our tests."], "caution": "Some of these results are doubtful; see the notes after them.", "values": {"electron_frohlich_coupling": 5.84, "electron_polaron_binding_meV": null, "electron_polaron_mass_m_e": null, "hole_frohlich_coupling": null, "hole_polaron_binding_meV": null, "hole_polaron_mass_m_e": null, "mean_longitudinal_polar_phonon_meV": 20}, "structure": {"cell": {"a": 9.943, "b": 5.951, "c": 7.856}, "sites": [["Cs", "4c", 0.187, 0.25, 0.1621], ["Cl", "4c", 0.0603, 0.25, 0.6962], ["O", "4c", 0.1644, 0.25, 0.5674], ["O", "4c", 0.4288, 0.25, 0.8815], ["O", "8d", 0.0752, 0.0515, 0.8026]], "relaxed_in": "r²SCAN", "starting_structure": "a calculated one from the Materials Project"}, "ground_state": {"method": "r²SCAN", "program": "dft", "energy_above_hull_meV_per_atom": 16, "magnetic_order": "none"}, "notes_on_the_results": {"notes": ["ε∞ is 2.18 and ε₀ is 5.30, and 1/ε∞ − 1/ε₀, as a mean over directions, is 0.269. The longitudinal polar modes that screen most lie between 8 and 143 meV. One mean stands for them only roughly.", "Electrons, at Γ: the conductivity mass is 0.55, and α uses ⟨√m⟩² = 0.55. Summed over the polar modes, α is 5.84, and with a mean phonon of 20 meV the length √(ħ/2mω) is 18.6 Å. The polaron is bound by 131 meV, and its mass is 3.4. The polaron's binding and mass count as no value, since so strongly coupled a carrier may well trap itself and hop, which a large polaron's model doesn't describe.", "Holes, at a point near k = (0.06, 0.23, 0.29): their bands are flat in some direction, so they have no mass, and the model doesn't apply.", "The lowest vibration at Γ, at 23 cm⁻¹, is too near zero to tell whether the crystal would distort."]}, "run_times": {"this_property": ["r²SCAN DFPT Γ-point phonons, permittivity and Born charges with their ground state (24 atoms, 24 k-points, further k-points of its own for the field's response): 52 s on 16 vCPUs (AMD EPYC).", "r²SCAN single point with band energies, 2 runs (24 atoms, 24 k-points): 13 s (bands at 56 k-points) and 33 s (bands at 393 k-points) on 16 vCPUs (AMD EPYC).", "r²SCAN single point with band energies, 3 runs (24 atoms, 24 k-points): from 12 s (bands at 1 k-point) to 17 s (bands at 4 k-points) on 4 vCPUs (AMD EPYC), summing to 41 s.", "Together these used 29 vCPU-minutes."]}}